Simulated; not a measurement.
{"formula": "Ra3Y2Cu2PtO10", "space_group": "C2/m", "property": "magnetic ground state among collinear orders", "method": {"name": "r²SCAN+U (U = 3 eV on Cu)", "program": "dft", "known_error": "It can choose the wrong order, or give one to a crystal that really has none, and on three antiferromagnets of divalent Cu in our tests, r²SCAN with a U made the strongest coupling 1.3 to 1.9 times the measured one."}, "notes": ["The moments are spins alone, and a site's is that within a sphere whose radius is about 0.4 of its atom's shortest bond.", "A label such as O2 counts that element's sites, in the structure's order.", "The values with spin–orbit coupling rest on a further run, with no atom moved and the spins started along c. All the others leave it out.", "One compound that might be among its lowest competing phases, Ra₁₄Y₇Cu₂₀O₄₂ (structure by analogy, space group P1, with 83 atoms in its primitive cell), went uncalculated, so the energy above the hull may be too low.", "Nearly all the compounds of Ra from which the hull is built are copies of like elements' compounds, so a missing competing phase is likelier than usual.", "In our tests on ten oxides and oxychlorides of divalent Cu, the gap in r²SCAN with a U missed measured ones by 0.4 eV on average, and was from 1.0 too narrow to 0.4 too wide.", "Where Cu is beyond divalent, the gap and the moments can be false: r²SCAN with a U gave both to LaCuO₃, whose films are paramagnetic metals (Wang et al., arXiv:2504.07369, 2025)."], "caution": "Some of these results are doubtful; see the notes after them.", "values": {"magnetic_order": "antiferromagnetic", "kind_of_order_is_decided_in_this_method": true, "net_moment_μB_per_formula_unit": 0.0, "site_moments_μB": {"Cu": [0.63, -0.63], "O2": [0.09, -0.09], "O3": [0.09, -0.09]}, "with_spin_orbit": {"sizes_of_spin_moments_μB": {"Cu": 0.63}}, "without_it_on_the_same_k_points": {"sizes_of_spin_moments_μB": {"Cu": 0.63}}, "list_of_orders": [{"order": "the ground state's order (spins opposed in all of the Cu–Cu pairs at 3.31 Å, all at 5.48 Å, all at 5.89 Å and none at 5.93 Å)", "energy_meV_per_magnetic_atom": -3.0}, {"order": "spins opposed in all of the Cu–Cu pairs at 3.31 Å, all at 5.48 Å, half at 5.89 Å and all at 5.93 Å", "energy_meV_per_magnetic_atom": -2.2}, {"order": "spins opposed in all of the Cu–Cu pairs at 3.31 Å, none at 5.48 Å, none at 5.89 Å and none at 5.93 Å", "energy_meV_per_magnetic_atom": -2.1}, {"order": "spins opposed in none of the Cu–Cu pairs at 3.31 Å, all at 5.48 Å, none at 5.89 Å and none at 5.93 Å", "energy_meV_per_magnetic_atom": -2.1}, {"order": "parallel spins", "energy_meV_per_magnetic_atom": 0}]}, "structure": {"cell": {"a": 12.683, "b": 5.928, "c": 7.418, "beta": 105.4}, "sites": [["Ra", "2a", 0, 0, 0], ["Ra", "4i", 0.1524, 0, 0.5373], ["Y", "4i", 0.3106, 0, 0.1251], ["Cu", "4i", 0.4078, 0, 0.795], ["Pt", "2d", 0, 0.5, 0.5], ["O", "4i", 0.336, 0, 0.4496], ["O", "8j", 0.0165, 0.2865, 0.7199], ["O", "8j", 0.1852, 0.2734, 0.1291]], "relaxed_in": "r²SCAN+U (U = 3 eV on Cu)", "starting_structure": "a guess, made by putting other elements into another crystal's structure, with its cell estimated from like compounds, by learned potentials and a fit to DFT's volumes"}, "ground_state": {"method": "r²SCAN+U", "program": "dft", "energy_above_hull_meV_per_atom": 0}, "notes_on_the_results": {"notes": ["By their coarse meshes of k-points, the list's energies can be several meV off.", "Spins are opposed in all of the Cu–Cu pairs at 3.31 Å. The spins form alternating (001) layers, 2.9 to 4.2 Å apart.", "This is the lowest state found from 13 collinear starts. The list's distances and energies, per Cu, are from rougher runs with fewer k-points, on the structure relaxed from parallel spins. With the full k-points, and relaxed only where that promised a gain, this state lies 3.0 meV per Cu below parallel spins. Relaxing this order promised next to no gain, so its structure is the one to which the parallel start relaxed. The list leaves out further states, from −1.5 up.", "The electrons with a U may settle in several states, and this is the lowest that a search found in this cell."]}}